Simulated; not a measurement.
{"formula": "LaNi2Al5", "space_group": "Immm", "property": "Raman spectrum", "method": {"name": "harmonic modes at Γ, from force constants by perturbation theory in r²SCAN", "program": "The DFT code, with our own scripts for the modes and their symmetries", "known_error": "In our tests on 8 metals, half of 23 measured Raman lines were met within 2.1%, but three were 13 to 15% off."}, "notes": ["The lines' areas aren't calculated.", "The k-points can move a metal's low modes far: in our tests a denser mesh raised one by half in one metal, and made a large imaginary one real in another."], "caution": "Some of these results are doubtful; see the notes after them.", "values": {"lines_allowed_by_symmetry": 9, "strongest_line_cm-1": null, "strongest_line_percent_of_area": null, "strongest_line_efficiency_1e-9_per_cm_per_sr": null, "total_efficiency_1e-9_per_cm_per_sr": null, "lines": [{"frequency_cm-1": 168, "symmetry": "B2g", "kinetic_energy_and_motion": "Ni 91%"}, {"frequency_cm-1": 198, "symmetry": "B3g", "kinetic_energy_and_motion": "Ni 59%, Al 41%"}, {"frequency_cm-1": 206, "symmetry": "Ag", "kinetic_energy_and_motion": "Ni 96%"}, {"frequency_cm-1": 224, "symmetry": "B3g", "kinetic_energy_and_motion": "Al 76%, Ni 24%"}, {"frequency_cm-1": 247, "symmetry": "Ag", "kinetic_energy_and_motion": "Al 100%"}, {"frequency_cm-1": 292, "symmetry": "B1g", "kinetic_energy_and_motion": "Al 100%"}, {"frequency_cm-1": 313, "symmetry": "B3g", "kinetic_energy_and_motion": "Al 83%, Ni 17%"}, {"frequency_cm-1": 319, "symmetry": "B2g", "kinetic_energy_and_motion": "Al 91%"}, {"frequency_cm-1": 381, "symmetry": "Ag", "kinetic_energy_and_motion": "Al 96%"}], "optical_modes_by_where_symmetry_allows_them": {"Raman": "3Ag + B1g + 2B2g + 3B3g", "infrared": "4B1u + 4B2u + 3B3u", "neither Raman nor infrared": "Au"}}, "structure": {"cell": {"a": 4.01, "b": 7.014, "c": 9.668}, "sites": [["La", "2a", 0, 0, 0], ["Ni", "4j", 0.5, 0, 0.2648], ["Al", "2d", 0.5, 0, 0.5], ["Al", "8l", 0, 0.1889, 0.3389]], "relaxed_in": "r²SCAN", "starting_structure": "a calculated one from the Materials Project"}, "ground_state": {"method": "r²SCAN", "program": "dft", "energy_above_hull_meV_per_atom": 0, "magnetic_order": "none"}, "notes_on_the_results": {"notes": ["In r²SCAN the crystal has no gap, so any laser would be in resonance.", "A separate calculation of its harmonic spectrum, by frozen waves, found no imaginary mode at its own wavevectors."]}, "run_times": {"this_property": ["r²SCAN DFPT Γ-point phonons with their ground state (8 atoms, 720 k-points): 7.7 min on 16 vCPUs (AMD EPYC)."]}}